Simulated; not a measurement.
{"series": "Core levels after adsorption of aromatic rings on bare Ge(100), with buckled dimers (p(2×2))", "what_changes": "the ring", "about": "These values are gathered from the members' own records, and the series may have further members that aren't given here. A pair of members is compared in the methods that have both. The methods disagree on it if two put it in opposite orders, each by more than any stated margin, and it's otherwise too close to tell if one is within that margin. Signs are counted likewise. A percentage is null where the mean size is within the margin. Agreement between methods doesn't show that they're right.", "quantities": [{"quantity": "C 1s binding energy from the clean face's vacuum level, in eV", "methods_and_checks": ["Plane-wave PAW DFT in VASP 6.6.1, as the difference of total energies with and without a core hole, corrected on a surface for the hole's periodic images. Each functional takes the same structure, which r²SCAN+rVV10 in our DFT code relaxed, mostly from a learned potential's proposal. Each element's binding energies are tied to one measured line, so the functionals' agreement on their size shows little, and it's their changes between members that test them. The runs have a frozen core, and on our test molecules r²SCAN's 2p shifts of Al, Si, P and S were on average 6 to 7% larger than all-electron PySCF's, by up to 0.6 eV, and some metals' were off by as large a share or more. A small shift whose initial- and final-state parts nearly cancel can be off by a larger one. A member with unlike atoms of an element gives the sort that its note names. Unless the quantity names an element, that atom can be of another element from one member to the next, as the one that binds comes first. Outside metals each face has its own zero, its vacuum level, so a change of binding energy between faces includes that of their potentials, and spectra wouldn't show it as it stands. Members can differ in their site and coverage, and their own records have the known errors."], "members": [{"member": "C6H6", "note": "1s of C in C6H6, bonded to H and 2 C, and to Ge of the surface", "r²SCAN": 289.02, "HSE06": 289.01, "PBEsol": 289.08}, {"member": "pyridine", "note": "1s of C in pyridine, bonded to H, N and C; its own record has a doubt. Its energy was slow to settle, probably as electrons drifted into a level that the hole pulls down, so every functional's value may include some or all of that transfer.", "HSE06": 290.8, "PBEsol": 290.5}, {"member": "pyrrole", "note": "1s of C in pyrrole, bonded to H and 2 C, and to Ge of the surface", "r²SCAN": 289.83, "HSE06": 289.85, "PBEsol": 289.82}, {"member": "thiophene", "note": "1s of C in thiophene, bonded to H, C and S, and to Ge of the surface; its sort is unchecked against measurements", "r²SCAN": 289.5, "HSE06": 289.49, "PBEsol": 289.58}, {"member": "benzotriazole", "note": "1s of C in benzotriazole, bonded to N and 2 C; its own record has a doubt; its sort is unchecked against measurements. Its energy was slow to settle, probably as electrons drifted into a level that the hole pulls down, so every functional's value may include some or all of that transfer. Its values, but for PBEsol's, are from a second start, which stops sooner, with less transfer of electrons, and where a transfer is real the first may be the better.", "HSE06": 291.41, "PBEsol": 291.31}]}, {"quantity": "shift of the named atom's line from the free molecule's, in eV", "methods_and_checks": ["Plane-wave PAW DFT in VASP 6.6.1, as the difference of total energies with and without a core hole, corrected on a surface for the hole's periodic images. Each functional takes the same structure, which r²SCAN+rVV10 in our DFT code relaxed, mostly from a learned potential's proposal. Each element's binding energies are tied to one measured line, so the functionals' agreement on their size shows little, and it's their changes between members that test them. The runs have a frozen core, and on our test molecules r²SCAN's 2p shifts of Al, Si, P and S were on average 6 to 7% larger than all-electron PySCF's, by up to 0.6 eV, and some metals' were off by as large a share or more. A small shift whose initial- and final-state parts nearly cancel can be off by a larger one. A member with unlike atoms of an element gives the sort that its note names. Unless the quantity names an element, that atom can be of another element from one member to the next, as the one that binds comes first. Outside metals each face has its own zero, its vacuum level, so a change of binding energy between faces includes that of their potentials, and spectra wouldn't show it as it stands. Members can differ in their site and coverage, and their own records have the known errors."], "members": [{"member": "C6H6", "note": "1s of C in C6H6, bonded to H and 2 C, and to Ge of the surface; counted from free C6H6's C bonded to H and 2 C", "r²SCAN": -1.3, "HSE06": -1.35, "PBEsol": -1.32}, {"member": "pyridine", "note": "1s of N in pyridine, bonded to 2 C, and to Ge of the surface; counted from free pyridine's N bonded to 2 C; its own record has a doubt. Its energy was slow to settle, probably as electrons drifted into a level that the hole pulls down, so every functional's value may include some or all of that transfer. Its values, but for PBEsol's, are from a second start, which stops sooner, with less transfer of electrons, and where a transfer is real the first may be the better.", "HSE06": 0.53, "PBEsol": 0.33}, {"member": "pyrrole", "note": "1s of C in pyrrole, bonded to H and 2 C, and to Ge of the surface; counted from free pyrrole's C bonded to H and 2 C", "r²SCAN": -0.05, "HSE06": -0.07, "PBEsol": -0.16}, {"member": "thiophene", "note": "1s of C in thiophene, bonded to H, C and S, and to Ge of the surface; counted from free thiophene's C bonded to H, C and S; its sort is unchecked against measurements", "r²SCAN": -1.22, "HSE06": -1.29, "PBEsol": -1.24}, {"member": "benzotriazole", "note": "1s of N in benzotriazole, bonded to N and C, and to Ge of the surface; counted from free benzotriazole's N bonded to N and C; its own record has a doubt; its sort is unchecked against measurements. Its energy was slow to settle, probably as electrons drifted into a level that the hole pulls down, so every functional's value may include some or all of that transfer. Its values, but for PBEsol's, are from a second start, which stops sooner, with less transfer of electrons, and where a transfer is real the first may be the better.", "PBEsol": 0.45}]}, {"quantity": "shift from the substrate's own line, of a surface atom that the species has changed, in eV", "methods_and_checks": ["Plane-wave PAW DFT in VASP 6.6.1, as the difference of total energies with and without a core hole, corrected on a surface for the hole's periodic images. Each functional takes the same structure, which r²SCAN+rVV10 in our DFT code relaxed, mostly from a learned potential's proposal. Each element's binding energies are tied to one measured line, so the functionals' agreement on their size shows little, and it's their changes between members that test them. The runs have a frozen core, and on our test molecules r²SCAN's 2p shifts of Al, Si, P and S were on average 6 to 7% larger than all-electron PySCF's, by up to 0.6 eV, and some metals' were off by as large a share or more. A small shift whose initial- and final-state parts nearly cancel can be off by a larger one. A member with unlike atoms of an element gives the sort that its note names. Unless the quantity names an element, that atom can be of another element from one member to the next, as the one that binds comes first. Outside metals each face has its own zero, its vacuum level, so a change of binding energy between faces includes that of their potentials, and spectra wouldn't show it as it stands. Members can differ in their site and coverage, and their own records have the known errors."], "members": [{"member": "C6H6", "note": "3d5/2 of surface Ge bonded to 3 Ge, and to C of the species", "r²SCAN": -0.1, "HSE06": -0.09, "PBEsol": -0.07}, {"member": "pyridine", "note": "3d5/2 of surface Ge bonded to 3 Ge, and to N of the species", "r²SCAN": 0.36, "HSE06": 0.4, "PBEsol": 0.32}, {"member": "pyrrole", "note": "3d5/2 of surface Ge bonded to 3 Ge, and to C of the species", "r²SCAN": 0.27, "HSE06": 0.33, "PBEsol": 0.25}, {"member": "thiophene", "note": "3d5/2 of surface Ge bonded to 3 Ge, and to C of the species; its sort is unchecked against measurements", "r²SCAN": -0.1, "HSE06": -0.09, "PBEsol": -0.08}, {"member": "benzotriazole", "note": "3d5/2 of surface Ge bonded to 3 Ge, and to N of the species; its sort is unchecked against measurements", "r²SCAN": 0.4, "HSE06": 0.45, "PBEsol": 0.36}], "agreement": {"margin": 0.1, "all methods": {"on_each_member's_sign": {"agree": 3, "disagree": 0, "too_close_to_tell": 2}, "on_each_pair's_order": {"agree": 7, "disagree": 0, "too_close_to_tell": 3}}, "HSE06 against r²SCAN": {"on_each_member's_sign": {"agree": 3, "disagree": 0, "too_close_to_tell": 2}, "on_each_pair's_order": {"agree": 7, "disagree": 0, "too_close_to_tell": 3}, "mean_difference": 0.034, "mean_absolute_difference_as_percent_of_the_mean_size": 13.8, "mean_absolute_difference_in_changes_between_members_as_percent_of_their_mean_size": 9.6}, "PBEsol against r²SCAN": {"on_each_member's_sign": {"agree": 3, "disagree": 0, "too_close_to_tell": 2}, "on_each_pair's_order": {"agree": 7, "disagree": 0, "too_close_to_tell": 3}, "mean_difference": -0.01, "mean_absolute_difference_as_percent_of_the_mean_size": 12.2, "mean_absolute_difference_in_changes_between_members_as_percent_of_their_mean_size": 13.7}}}, {"quantity": "N 1s binding energy from the clean face's vacuum level, in eV", "methods_and_checks": ["Plane-wave PAW DFT in VASP 6.6.1, as the difference of total energies with and without a core hole, corrected on a surface for the hole's periodic images. Each functional takes the same structure, which r²SCAN+rVV10 in our DFT code relaxed, mostly from a learned potential's proposal. Each element's binding energies are tied to one measured line, so the functionals' agreement on their size shows little, and it's their changes between members that test them. The runs have a frozen core, and on our test molecules r²SCAN's 2p shifts of Al, Si, P and S were on average 6 to 7% larger than all-electron PySCF's, by up to 0.6 eV, and some metals' were off by as large a share or more. A small shift whose initial- and final-state parts nearly cancel can be off by a larger one. A member with unlike atoms of an element gives the sort that its note names. Unless the quantity names an element, that atom can be of another element from one member to the next, as the one that binds comes first. Outside metals each face has its own zero, its vacuum level, so a change of binding energy between faces includes that of their potentials, and spectra wouldn't show it as it stands. Members can differ in their site and coverage, and their own records have the known errors."], "members": [{"member": "pyridine", "note": "1s of N in pyridine, bonded to 2 C, and to Ge of the surface; its own record has a doubt. Its energy was slow to settle, probably as electrons drifted into a level that the hole pulls down, so every functional's value may include some or all of that transfer. Its values, but for PBEsol's, are from a second start, which stops sooner, with less transfer of electrons, and where a transfer is real the first may be the better.", "HSE06": 405.14, "PBEsol": 405.01}, {"member": "pyrrole", "note": "1s of N in pyrrole, bonded to H and 2 C; its own record has a doubt. Its energy was slow to settle, probably as electrons drifted into a level that the hole pulls down, so every functional's value may include some or all of that transfer.", "HSE06": 405.5, "PBEsol": 405.38}, {"member": "benzotriazole", "note": "1s of N in benzotriazole, bonded to N and C, and to Ge of the surface; its own record has a doubt; its sort is unchecked against measurements. Its energy was slow to settle, probably as electrons drifted into a level that the hole pulls down, so every functional's value may include some or all of that transfer. Its values, but for PBEsol's, are from a second start, which stops sooner, with less transfer of electrons, and where a transfer is real the first may be the better.", "PBEsol": 405.71}]}]}